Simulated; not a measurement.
{"formula": "HfBi", "space_group": "Pmmn", "property": "Bader charges", "method": {"name": "r²SCAN+rVV10, with Bader's analysis of the density", "program": "our DFT code", "known_error": "In our tests on over 100 crystals, our DFT code's and VASP's mean charges of an element differed by 0.01 e in the median, and by about 0.3 e at most, in perchlorates, where our DFT code's match a calculation with all the electrons."}, "notes": ["A Bader charge is not an oxidation state: in a salt it's usually smaller, and in an alloy it also counts how the atoms share the space.", "Our own script averages the atoms' charges, and gives any maximum of the density on a bond between two like atoms of a non-metal or metalloid to those atoms.", "Electrons between the atoms, as in an electride, count as an atom's unless the density has a maximum there.", "The values leave out spin–orbit coupling."], "structure": {"origin_choice": 2, "cell": {"a": 3.41, "b": 4.008, "c": 7.862}, "sites": [["Hf", "2a", 0.25, 0.25, 0.1072], ["Bi", "2a", 0.25, 0.25, 0.6979]], "relaxed_in": "r²SCAN+rVV10", "starting_structure": "a calculated one from the Alexandria database"}, "values": {"mean_charges_e": {"Hf": 0.81, "Bi": -0.81}, "mean_basin_volumes_Å3": {"Hf": 18.8, "Bi": 34.9}}, "ground_state": {"method": "r²SCAN+rVV10", "program": "our DFT code", "energy_above_hull_meV_per_atom": 30, "magnetic_order": "none"}, "notes_on_the_results": {"notes": ["The remaining notes are on the crystal's structure and ground state.", "The crystal lies 30 meV per atom above another structure of this formula, one from the Materials Project in space group Cmcm."]}, "run_times": {"this_property": ["Our DFT code, r²SCAN+rVV10 single point with Bader charges (4 atoms, 2,016 k-points): 16 s on 16 vCPUs (AMD EPYC)."]}}